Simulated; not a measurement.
{"material": "Hf0.5Zr0.5O2 with Y on 12.5% of the cation sites and compensating vacancies on 3.12% of the O sites, as a (111) film at 0% biaxial strain", "wanted": "its permittivity, stiffness and piezoelectric constants", "series": ["Hf0.5Zr0.5O2 with 2n Y on cation sites and n anion vacancies, in a cell of 32 formula units, as a (111) film at 0% strain: the number n changes", "Hf0.5Zr0.5O2 with 4 X on cation sites and 2 anion vacancies, in a cell of 32 formula units, as a (111) film at 0% strain: the element X changes", "Fluorite oxides with 4 Y on cation sites and 2 anion vacancies, in a cell of 32 formula units, as a (111) film at 0% strain: the host changes", "Hf0.5Zr0.5O2 with 4 Y on cation sites and 2 anion vacancies, in a cell of 32 formula units, as a (111) film: the strain changes"], "method": "Plane-wave PAW DFT in our DFT code, at 0 K, in a neutral periodic cell of 32 formula units, Hf14Zr14Y4O62, with a smooth cutoff centred at 570 eV (510 in HSE06). Structures were searched with the learned potential PET-MAD, and relaxed on the forces of r²SCAN+rVV10. The cations are in one fixed quasi-random arrangement. Vacancies and guest anions are on the lowest sites that a search of each stress-free phase found. The search for the tetragonal phase leans against forms in which Hf and Zr lose their eighth bond, so such a form can lie lower. The film is a bulk cell with no surfaces, whose plane is held at this strain from the same composition's stress-free polar phase (positive is tensile). It can stretch and shear out of that plane. The other phases are clamped to that plane, each in the lowest of the orientations that fit it best. One that wasn't found may last in an orientation that fits less well. Values in r²SCAN, PBEsol and LDA are each relaxed again in that functional, on its own lattice. Gaps are between the last filled and the first empty level on four k-points that include Γ, after a search for lower electronic states, and HSE06's are on the r²SCAN+rVV10 structures. Optical permittivities and Born charges are by perturbation theory, on k-points that our DFT code refines. The ions' harmonic response, the stiffness and the Berry phases are by finite differences on the k-point (¼, ¼, ¼).", "definitions": "Permittivities are relative and at fixed strain, stiffnesses are at fixed field, and piezoelectric constants are the proper ones. All are those of one domain, with no part from moving walls, hopping defects or a change of phase. Axes 1, 2 and 3 are x, y and z, which lie along or near each cell's a, b and c. In the polar phase a is the long axis, and c points along the polarisation as counted from the fluorite structure. The tetragonal phase has a cell like the fluorite's, and its fourfold axis is that of its largest shift, which is usually a. d33f is along the normal of the film, with the plane across it clamped. A mean is a third of the trace. Stiffnesses are the slopes of the stress in the strained state, and C13 is that of σ3. The effective polar frequency is that at which one vibration with all the Born charges' strength would give the ions' part of the permittivity. The shifts are means along axis 3, for a field or a strain along it, and linearity is tested only there. Coordinations are Hoppe's effective ones.", "known_errors": ["Mean errors of r²SCAN+rVV10 against measurements at room temperature, with marks that were set beforehand: monoclinic and polar fluorites' static permittivity, 17% on 4 values (mark 25%); bulk yttria-stabilised zirconia's static permittivity, 21% on 4 values (mark 20%) and 44% on 1 change with doping, which misses; doped tetragonal and cubic films' static permittivity, 41% on 6 values (mark 25%), which misses; yttria-stabilised zirconia's optical permittivity, 9% on 1 value (mark 10%).", "For HfO2 and its alloys alone, the sizes were off by these amounts: static permittivity −31 to +145% (8 values).", "For ZrO2 and its alloys alone, the sizes were off by these amounts: static permittivity −11 to +27% (6 values); optical permittivity +9% (1 value).", "Laboratories differ by up to about half on these permittivities. Stiffnesses, piezoelectric constants, strained films and uncompensated vacancies weren't checked against measurements.", "Against denser k-meshes, in one or two doped cells, the semilocal permittivities, stiffnesses and e33 moved by 0.2% at most, and the shears' e by under 2%, but the one k-point splits tetragonal HfO2's two equal principal values by up to 6%.", "In 16 polar cells VASP, along our DFT code's patterns of shifts, differed on average by 2.9% in the ions' part of ε33, 3.7% in e33 and 0.6% in C33.", "In 3 doped hafnias, the standard deviation between two or three quasi-random arrangements was 0 to 2% in the monoclinic phase's mean static permittivity, 1 to 5% in the polar one's, 18 to 39% in the tetragonal one's and 7 to 43% in e33.", "In 5 doped zirconias, the standard deviation between two or three quasi-random arrangements was 0 to 1% in the monoclinic phase's mean static permittivity, 1 to 10% in the polar one's, 2 to 7% in the tetragonal one's and 3 to 32% in e33."], "doubts": ["Some of these results are doubtful; see the notes after them."], "phases": {"polar orthorhombic (Pca2₁)": {"mean_static_permittivity": {"r²SCAN+rVV10": 24.3, "r²SCAN": 24.9, "PBEsol": 26.0, "LDA": 25.1}, "static_permittivity_normal_to_the_film": {"r²SCAN+rVV10": 23.9, "r²SCAN": 24.2, "PBEsol": 25.4, "LDA": 25.9}, "static_permittivity_11_22_33": {"r²SCAN+rVV10": [20.5, 24.3, 28.2], "r²SCAN": [20.8, 25.1, 28.7], "PBEsol": [21.8, 26.2, 29.9], "LDA": [20.9, 25.2, 29.3]}, "mean_optical_permittivity": {"r²SCAN+rVV10": 4.73, "r²SCAN": 4.7, "PBEsol": 5.14, "LDA": 5.14}, "e33_C_per_m2": {"r²SCAN+rVV10": -0.62, "r²SCAN": -0.45, "PBEsol": -0.51, "LDA": -0.65}, "e31_C_per_m2": {"r²SCAN+rVV10": 0.06, "r²SCAN": -0.19, "PBEsol": 0.2, "LDA": 0.61}, "e32_C_per_m2": {"r²SCAN+rVV10": -1.05, "r²SCAN": -0.99, "PBEsol": -0.93, "LDA": -0.95}, "e15_C_per_m2": {"r²SCAN+rVV10": 0.24, "r²SCAN": 0.17, "PBEsol": 0.25, "LDA": 0.32}, "e24_C_per_m2": {"r²SCAN+rVV10": 0.75, "r²SCAN": 0.72, "PBEsol": 0.79, "LDA": 0.95}, "d33f_pm_per_V": {"r²SCAN+rVV10": 0.24, "r²SCAN": -0.19, "PBEsol": 0.52, "LDA": 2.88}, "C11_C22_C33_GPa": {"r²SCAN+rVV10": [337, 383, 387], "r²SCAN": [322, 379, 383], "PBEsol": [320, 369, 372], "LDA": [350, 395, 397]}, "C23_C13_C12_GPa": {"r²SCAN+rVV10": [133, 115, 145], "r²SCAN": [129, 106, 135], "PBEsol": [129, 112, 138], "LDA": [142, 130, 157]}, "C44_C55_C66_GPa": {"r²SCAN+rVV10": [73, 63, 99], "r²SCAN": [73, 58, 96], "PBEsol": [68, 57, 93], "LDA": [68, 67, 96]}, "gap_eV": {"r²SCAN+rVV10": 4.18, "r²SCAN": 4.22, "PBEsol": 3.75, "LDA": 3.74, "HSE06": 5.31}, "lattice_constants_A": {"r²SCAN+rVV10": [5.248, 5.086, 5.134], "r²SCAN": [5.264, 5.099, 5.147], "PBEsol": [5.238, 5.08, 5.126], "LDA": [5.188, 5.042, 5.085]}, "what_explains_them_in_r²SCAN+rVV10": {"angles_deg": [89.8, 90.0, 90.0], "volume_per_cation_site_A3": 34.26, "density_g_per_cm3": 7.761, "by_element": {"Y": {"coordination": 6.8, "bond_A": 2.288, "bader_charge_e": 2.25, "mean_born_charge_e": 3.95, "shift_against_O_pm_per_MV_per_cm": 1.15, "shift_against_O_pm_per_percent_of_strain": -1.05}, "Hf": {"coordination": 6.5, "bond_A": 2.122, "bader_charge_e": 2.72, "mean_born_charge_e": 5.16, "shift_against_O_pm_per_MV_per_cm": 1.06, "shift_against_O_pm_per_percent_of_strain": -0.57}, "Zr": {"coordination": 6.6, "bond_A": 2.144, "bader_charge_e": 2.68, "mean_born_charge_e": 5.27, "shift_against_O_pm_per_MV_per_cm": 1.04, "shift_against_O_pm_per_percent_of_strain": -0.52}, "O": {"coordination": 3.4, "bond_A": 2.146, "bader_charge_e": -1.37, "mean_born_charge_e": -2.61}}, "mean_stress_in_the_plane_GPa": 0.5, "anions'_mean_polar_shift_A": 0.233, "vacancies'_and_guest_anions'_sites": [{"what": "anion vacancy", "bonded_sites": ["Hf", "Y", "Zr"], "nearest_dopant_A": 2.0, "nearest_vacancy_A": 5.8}, {"what": "anion vacancy", "bonded_sites": ["Hf", "Hf", "Zr"], "nearest_dopant_A": 3.5, "nearest_vacancy_A": 5.8}], "effective_polar_frequency_per_cm": 286, "ions'_part_of_the_permittivity_33": {"linear": 23.5, "between fields of ±1 MV/cm": 23.5}, "with_the_ions_clamped": {"e33_C_per_m2": 0.5, "C33_GPa": 422}, "ions'_part_of_e33_C_per_m2": {"linear": -1.12, "between strains of ±0.5%": -1.12}}}, "tetragonal (P4₂/nmc)": {"orientation": "It has its fourfold axis at about 55° to the film's normal.", "mean_static_permittivity": {"r²SCAN+rVV10": 26.5, "r²SCAN": 27.8, "PBEsol": 28.3, "LDA": 28.0}, "static_permittivity_normal_to_the_film": {"r²SCAN+rVV10": 25.8, "r²SCAN": 27.0, "PBEsol": 27.6, "LDA": 27.1}, "static_permittivity's_principal_values": {"r²SCAN+rVV10": [25.4, 26.0, 28.1], "r²SCAN": [26.7, 27.0, 29.7], "PBEsol": [27.1, 28.2, 29.7], "LDA": [26.6, 26.8, 30.5]}, "mean_optical_permittivity": {"r²SCAN+rVV10": 4.78, "r²SCAN": 4.76, "PBEsol": 5.2, "LDA": 5.2}, "gap_eV": {"r²SCAN+rVV10": 4.31, "r²SCAN": 4.33, "PBEsol": 3.81, "LDA": 3.81, "HSE06": 5.45}, "lattice_constants_A": {"r²SCAN+rVV10": [5.123, 5.129, 5.156], "r²SCAN": [5.136, 5.142, 5.17], "PBEsol": [5.114, 5.122, 5.146], "LDA": [5.07, 5.079, 5.102]}, "share_of_Hf_and_Zr_with_eight_bonds_of_those_that_vacancies_allow": {"r²SCAN+rVV10": 0.29, "r²SCAN": 0.29, "PBEsol": 0.29, "LDA": 0.29}, "what_explains_them_in_r²SCAN+rVV10": {"angles_deg": [89.1, 91.2, 90.9], "volume_per_cation_site_A3": 33.86, "density_g_per_cm3": 7.853, "by_element": {"Y": {"coordination": 7.6, "bond_A": 2.323, "bader_charge_e": 2.26, "mean_born_charge_e": 3.97, "shift_against_O_pm_per_MV_per_cm": 0.67}, "Hf": {"coordination": 6.6, "bond_A": 2.13, "bader_charge_e": 2.72, "mean_born_charge_e": 5.17, "shift_against_O_pm_per_MV_per_cm": 0.73}, "Zr": {"coordination": 6.9, "bond_A": 2.162, "bader_charge_e": 2.69, "mean_born_charge_e": 5.33, "shift_against_O_pm_per_MV_per_cm": 0.93}, "O": {"coordination": 3.5, "bond_A": 2.163, "bader_charge_e": -1.37, "mean_born_charge_e": -2.63}}, "mean_stress_in_the_plane_GPa": 1.1, "anions'_mean_tetragonal_shift_along_a_b_c_A": [0.01, 0.1, 0.15], "vacancies'_and_guest_anions'_sites": [{"what": "anion vacancy", "bonded_sites": ["Hf", "Hf", "Zr", "Zr"], "nearest_dopant_A": 4.2, "nearest_vacancy_A": 5.8}, {"what": "anion vacancy", "bonded_sites": ["Hf", "Hf", "Zr", "Zr"], "nearest_dopant_A": 4.0, "nearest_vacancy_A": 5.8}], "effective_polar_frequency_per_cm": 272, "ions'_part_of_the_permittivity_33": {"linear": 20.7, "between fields of ±1 MV/cm": 20.8}}}, "monoclinic (P2₁/c)": {"not_found": "It relaxed to a structure nearer to the tetragonal phase. It ended 0.25 Å rms from the pure tetragonal phase, with 0 atoms over 0.7 Å from its sites, and 15% of the way to the polar phase."}}, "r²SCAN+rVV10_structure_of_the_polar_phase": {"cell_A": [[10.496, 0.015, 0.016], [-0.014, 10.172, 0.016], [-0.014, 0.015, 10.268]], "fractional_positions": {"Y": "0.9861 0.9962 0.0009; 0.7623 0.4813 0.7297; 0.4992 0.4892 0.4984; 0.5131 0.2551 0.2485", "Hf": "0.9834 0.9897 0.5071; 0.0184 0.7581 0.2500; 0.9921 0.4948 0.4941; 0.0167 0.2584 0.7517; 0.7350 0.7558 0.5025; 0.7600 0.2523 0.4844; 0.4957 0.7646 0.7429; 0.5109 0.7522 0.2427; 0.4825 0.4934 0.0067; 0.5085 0.2635 0.7672; 0.2602 0.9911 0.2473; 0.2328 0.7579 0.9992; 0.2302 0.7562 0.5027; 0.2315 0.2643 0.0060", "Zr": "0.0149 0.7560 0.7547; 0.9814 0.4936 0.9977; 0.0194 0.2602 0.2502; 0.7640 0.9899 0.7516; 0.7627 0.9912 0.2619; 0.7409 0.7690 0.0179; 0.7667 0.4920 0.2501; 0.7359 0.2599 0.9999; 0.4815 0.9930 0.9986; 0.4795 0.9802 0.4803; 0.2600 0.9970 0.7493; 0.2689 0.4929 0.7505; 0.2661 0.4913 0.2527; 0.2392 0.2601 0.5036", "O": "0.8584 0.8535 0.8781; 0.8810 0.8497 0.6278; 0.8651 0.8581 0.3827; 0.8770 0.8547 0.1388; 0.9173 0.5990 0.8246; 0.8264 0.5869 0.5477; 0.9366 0.5919 0.3139; 0.8144 0.5944 0.0686; 0.8701 0.3475 0.8724; 0.8971 0.3534 0.6149; 0.8775 0.3605 0.3689; 0.8848 0.3616 0.1226; 0.9271 0.0934 0.8141; 0.8174 0.0872 0.5808; 0.9184 0.1053 0.3445; 0.8127 0.1048 0.0995; 0.6130 0.8590 0.8724; 0.6241 0.9028 0.6192; 0.6117 0.8711 0.3729; 0.6316 0.9010 0.1276; 0.6071 0.6426 0.6300; 0.6759 0.6489 0.3345; 0.5733 0.6592 0.0729; 0.6108 0.3982 0.8732; 0.6345 0.3256 0.6192; 0.6401 0.3831 0.3722; 0.6354 0.3975 0.1187; 0.6735 0.1481 0.8256; 0.6557 0.1226 0.3746; 0.5669 0.1583 0.0585; 0.3580 0.8605 0.8709; 0.3777 0.8595 0.6181; 0.3618 0.8490 0.3731; 0.3837 0.8558 0.1217; 0.4392 0.5988 0.8344; 0.3306 0.6071 0.5871; 0.4313 0.5905 0.3140; 0.3190 0.5968 0.0744; 0.3662 0.3601 0.8803; 0.3864 0.3552 0.6358; 0.3643 0.3574 0.3799; 0.3755 0.3615 0.1230; 0.4313 0.0887 0.8205; 0.3452 0.1029 0.5744; 0.4236 0.0749 0.3167; 0.3169 0.0924 0.0719; 0.1177 0.8887 0.8695; 0.1332 0.8939 0.6222; 0.1112 0.8959 0.3752; 0.1379 0.8856 0.1276; 0.1794 0.6529 0.8275; 0.0718 0.6561 0.5777; 0.1800 0.6570 0.3305; 0.0648 0.6618 0.0713; 0.1158 0.3931 0.8754; 0.1398 0.3955 0.6246; 0.1204 0.3920 0.3750; 0.1318 0.4017 0.1256; 0.1810 0.1589 0.8301; 0.0784 0.1506 0.5811; 0.1801 0.1548 0.3277; 0.0749 0.1675 0.0833"}}, "notes_on_the_results": {"doubts": ["In every method the tetragonal cell has distorted with the cell's own period, and only 29% of the Hf and Zr that could have eight bonds keep them. That can halve its permittivity."]}, "run_times": ["one phase's search with PET-MAD, and its r²SCAN+rVV10 relaxations in our DFT code, 3 runs (94 atoms): 1,165 to 1,609 s each on 4 vCPUs (AMD EPYC).", "one phase's search with PET-MAD, and its r²SCAN+rVV10 relaxations in our DFT code, 3 runs (94 atoms): 1,844 to 3,219 s each on 8 vCPUs (AMD EPYC).", "one phase's r²SCAN+rVV10 relaxations in our DFT code as a clamped film, with starts and steps from PET-MAD, 3 runs (94 atoms): 221 to 1,056 s each on 8 vCPUs (AMD EPYC, Intel Xeon).", "r²SCAN+rVV10 relaxations and responses to fields and strains, for 2 phases, in our DFT code (94 atoms): 6,249 s on 16 vCPUs (Intel Xeon).", "the phases relaxed again in r²SCAN, in our DFT code, with steps from PET-MAD (94 atoms): 166 s on 8 vCPUs (AMD EPYC).", "r²SCAN relaxations and responses to fields and strains, for 2 phases, in our DFT code (94 atoms): 2,299 s on 16 vCPUs (Intel Xeon 6975P-C).", "the phases relaxed again in PBEsol, in our DFT code, with steps from PET-MAD (94 atoms): 308 s on 8 vCPUs (Intel Xeon).", "PBEsol relaxations and responses to fields and strains, for 2 phases, in our DFT code (94 atoms): 2,108 s on 16 vCPUs (AMD EPYC).", "the phases relaxed again in LDA, in our DFT code, with steps from PET-MAD (94 atoms): 403 s on 8 vCPUs (Intel Xeon).", "LDA relaxations and responses to fields and strains, for 2 phases, in our DFT code (94 atoms): 1,422 s on 16 vCPUs (Intel Xeon).", "HSE06 single points in our DFT code, with a search for lower electronic states (94 atoms): 23 s on one H100."]}